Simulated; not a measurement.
{"formula": "La4NiZn3", "space_group": "P4/mmm", "property": "relaxed structure and formation energy", "method": {"name": "r²SCAN", "program": "dft", "known_error": "On alloys and other crystals with few anions or none in our tests, it missed measured formation enthalpies by 0.05 eV per atom and volumes by 1.5% on average. Its competing phases and elements may have used any of our builds. Put on one zero, their energies agreed within 0.13 meV per atom in nine of ten, but about one magnetic run in fifty ended in another state."}, "notes": ["A learned potential took the relaxation's first steps, and DFT finished it. No distortion of lower symmetry was looked for, except any that an order of spins or orbitals brings, so the crystal may be unstable against one.", "The hull is built from a list of measured and predicted phases of these elements, in the same method. Most of those were relaxed by a learned potential and then loosely by DFT, which in a few left the potential's cell as it was.", "In our tests the cohesive energies of 22 transition metals missed by 0.4 eV per atom on average, and a compound carries its elements' errors in proportion.", "The states at the Fermi level are averaged over about 0.1 eV.", "A label such as La1 counts that element's sites, in the structure's order.", "The formation energy is relative to double hcp La, ferromagnetic fcc Ni and hcp Zn.", "Our list of phases has no other structure of this formula, so none was compared."], "values": {"formation_energy_eV_per_atom": -0.284, "energy_above_hull_meV_per_atom": 31, "cohesive_energy_eV_per_atom": 3.38, "band_gap_eV": 0.0, "states_at_fermi_level_per_eV_per_atom": 0.86, "unenhanced_sommerfeld_coefficient_mJ_per_K2_per_mol_of_atoms": 2.02, "density_g_per_cm3": 6.64, "volume_Å3_per_atom": 25.33, "magnetic_order": "none", "dimensions_of_bonding": 3, "is_polar": false, "nearest_neighbours_Å": {"La–Ni": 3.1, "La–Zn": 3.22}, "neighbours": {"La1": "4 Ni at 3.10 Å, 4 Zn at 3.27 Å and 6 La (1 at 3.33, 4 at 3.69 and 1 at 3.86 Å)", "La2": "8 Zn (4 at 3.22 and 4 at 3.23 Å) and 6 La (4 at 3.69, 1 at 3.79 and 1 at 3.86 Å)", "Ni": "8 La at 3.10 Å [cube]", "Zn1": "8 La at 3.23 Å", "Zn2": "8 La (4 at 3.22 and 4 at 3.27 Å)"}, "shortest_distances_of_other_pairs_Å": {"Ni–Zn": 3.64, "Ni–Ni": 3.69, "Zn–Zn": 3.69}, "lowest_mixture_of_other_formulas": [{"formula": "La11Ni4Zn9", "space_group": "Cmmm", "share_of_atoms": 0.545, "formation_energy_eV_per_atom": -0.332, "structure_is_from": "Alexandria"}, {"formula": "LaZn", "space_group": "Pm-3m", "share_of_atoms": 0.341, "formation_energy_eV_per_atom": -0.329, "structure_is_from": "the Materials Project"}, {"formula": "La7Ni3", "space_group": "P6_3mc", "share_of_atoms": 0.114, "formation_energy_eV_per_atom": -0.2, "structure_is_from": "the Materials Project"}], "energy_above_that_mixture_meV_per_atom": 31}, "structure": {"cell": {"a": 3.694, "c": 14.849}, "sites": [["La", "2g", 0, 0, 0.1121], ["La", "2g", 0, 0, 0.3722], ["Ni", "1c", 0.5, 0.5, 0], ["Zn", "1d", 0.5, 0.5, 0.5], ["Zn", "2h", 0.5, 0.5, 0.245]], "relaxed_in": "r²SCAN", "before_relaxation": {"source": "a calculated one from the Alexandria database", "space_group": "P4/mmm", "cell": {"a": 3.714, "c": 14.862}, "sites": [["La", "2g", 0, 0, 0.1123], ["La", "2g", 0, 0, 0.372], ["Ni", "1c", 0.5, 0.5, 0], ["Zn", "1d", 0.5, 0.5, 0.5], ["Zn", "2h", 0.5, 0.5, 0.2455]]}}, "notes_on_the_results": {"notes": ["The relaxed crystal is itself among the listed phases, one from Alexandria.", "No lower state came from starting with parallel or opposed spins."]}, "run_times": {"relaxation_and_ground_state": ["The learned potential PET-OMat, first guess at the structure, which DFT may not use (8 atoms): 8 s on 4 vCPUs (AMD EPYC).", "r²SCAN single point, 18 runs: from 7 s (8 atoms, 196 k-points, light settings) to 67 s (16 atoms, 98 k-points, spin-polarised, light settings) on 4 vCPUs, summing to 6.2 min.", "r²SCAN single point (16 atoms, 128 k-points, spin-polarised, light settings): 19 s on 16 vCPUs (AMD EPYC).", "r²SCAN relaxation (8 atoms, 196 k-points, 4 steps): 14 s on 4 vCPUs (AMD EPYC).", "r²SCAN single point with band energies (8 atoms, 256 k-points, bands at 123 k-points): 8 s on 16 vCPUs (AMD EPYC).", "Together these used 34 vCPU-minutes."]}}